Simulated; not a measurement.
{"formula": "Mg4RhBi", "space_group": "C2/c", "property": "band gap", "method": {"name": "HSE06, without phonons or spin–orbit coupling, but for the values that name the coupling", "program": "dft", "known_error": "In our tests HSE06 closed several narrow gaps, of up to 0.3 eV, and an optical one of 0.75 eV. A zero can also be false where the real crystal has a lower symmetry."}, "values": {"band_gap_eV": 0.0, "band_gap_with_spin_orbit_eV": 0.0}, "structure": {"cell": {"a": 7.803, "b": 13.204, "c": 5.792, "beta": 99.6}, "sites": [["Mg", "8f", 0.1059, 0.1541, 0.0189], ["Mg", "8f", 0.233, 0.4439, 0.443], ["Rh", "4e", 0, 0.0009, 0.25], ["Bi", "4e", 0, 0.6496, 0.25]], "relaxed_in": "r²SCAN", "starting_structure": "a calculated one from the Alexandria database"}, "ground_state": {"method": "r²SCAN", "program": "dft", "energy_above_hull_meV_per_atom": 66, "band_gap_eV": 0.0, "band_gap_with_spin_orbit_eV": 0.0, "magnetic_order": "none"}, "notes_on_the_results": {"notes": ["When HSE06 is made self-consistent with spin–orbit coupling, any gap is still under 0.05 eV."]}, "run_times": {"this_property": ["HSE06 single point with band energies (12 atoms, 48 k-points, bands at 8 k-points): 33 s on 16 vCPUs (AMD EPYC).", "HSE06+SOC single point with band energies (12 atoms, 48 k-points, bands at 3 k-points): 2.4 min on 32 vCPUs (AMD EPYC).", "Together these used 85 vCPU-minutes."]}}